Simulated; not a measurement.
{"series": "Added Cl atoms in amorphous In–Ga–Zn oxide (In:Ga:Zn = 1:3:2)", "what_changes": "the site", "about": "These values are gathered from the members' own records, and the series may have further members that aren't given here. A pair of members is compared in the methods that have both. The methods disagree on it if two put it in opposite orders, each by more than any stated margin, and it's otherwise too close to tell if one is within that margin. Signs are counted likewise. A percentage is null where the mean size is within the margin. Agreement between methods doesn't show that they're right.", "quantities": [{"quantity": "the formation energy at charge −1, in eV", "methods_and_checks": ["Plane-wave PAW DFT in our DFT code, in periodic amorphous cells of about 72 metal atoms that a learned potential quenched and r²SCAN relaxed. r²SCAN found the structures, and the hybrids are single points there. DD-PBE0 has 1/ε∞ of exact exchange, and HISS is a double range-separated hybrid. Each site is an O that was chosen at random, apart from its cell's others. \"HSE06, relaxed\" is no single point, but has each structure converged again in HSE06. At each charge DFT relaxed starting structures about the site. Where a first round of those gave a form of the wanted sort, with an even number of electrons, a learned potential proposed more. The lowest form of that sort was taken, which needn't be the lowest in the cell. Where hops were searched, it then settled, step by step, into any lower minimum that it reaches with its charge kept, either over less than 0.2 eV or, if that minimum is no hop away, by a way no higher than its lowest hop. The film wasn't annealed about it. Only the ion Cl⁻ was searched, between the film's atoms or in the place of an O that it pushes out. The first starts lay within about 3.5 Å of the chosen O, and were followed wherever they relaxed to. A formation energy has the Fermi level at the same method's conduction edge, counts Cl from ½Cl₂ at rest, and has Kumagai and Oba's correction for a charge's images. A site that has no such form, as one that traps nothing, has no value. At 30 sites of ten such defects in three compositions, r²SCAN's search was repeated with up to twice the starts and other random shakes. Of their 55 forms, 51 kept their energy within 0.05 eV. The other four differed by 0.3 to 0.5 eV (20 to 35% of r²SCAN's mean gap), two each way, so a search can miss a lower form. In cells four times as large, relaxed again in r²SCAN at the lower cutoff and with no new search, 55 formation energies moved by 0.13 eV, and 39 levels by 0.12 (root mean squares; both about 9% of that gap). Those of charged added O, of two holes and of two trapped electrons moved by up to 0.5. At the same structures, 16 r²SCAN levels differed in VASP by 0.04 eV, and 47 formation energies by 0.08 (root mean squares; 3 and 6% of that gap). No energy or level of this defect in an amorphous film was compared with a measurement, so those and their trends with composition are unchecked. In crystals, the enthalpies of making ZnCl₂, GaCl₃ and InCl₃ from their metals' oxides and Cl₂, with O₂ given off, were compared with measured ones, at 298 K and with r²SCAN's harmonic modes. HSE06's were 0.06 eV off for each Cl (a root mean square; 25% of these small enthalpies), within our bar of 0.2 eV, r²SCAN's 28%, DD-PBE0's 24% and HISS's 9%. HSE06's changes between metals were off by 12% of the measured changes, within our bar of 50%. None has dispersion, which would lower these open crystals, so errors may cancel there. HSE06's gap of amorphous InGaZnO₄ is 21% under measured ones, and DD-PBE0's and HISS's are 8 to 9% over."], "members": [{"member": "cell 1, site 145", "note": "Its own metals are GaZn2.", "r²SCAN": -1.18, "HSE06": -1.03, "DD-PBE0": -1.56, "HSE06, relaxed": -1.07}, {"member": "cell 2, site 85", "note": "Its own metals are InGaZn.", "r²SCAN": -1.52, "HSE06": -1.39, "DD-PBE0": -1.91, "HSE06, relaxed": -1.41}, {"member": "cell 3, site 142", "note": "Its own metals are InGa2Zn.", "r²SCAN": -1.43, "HSE06": -1.28, "DD-PBE0": -1.84, "HSE06, relaxed": -1.32}, {"member": "cell 4, site 145", "note": "Its own metals are InZn3.", "r²SCAN": -0.56, "HSE06": -0.31, "DD-PBE0": -0.82, "HSE06, relaxed": -0.33}, {"member": "cell 5, site 78", "note": "Its own metals are InGaZn.", "r²SCAN": -1.03, "HSE06": -0.99, "DD-PBE0": -1.56, "HSE06, relaxed": -1.03}, {"member": "cell 6, site 122", "note": "Its own metals are In2Zn.", "r²SCAN": -0.62, "HSE06": -0.5, "DD-PBE0": -1.06, "HSE06, relaxed": -0.57}, {"member": "cell 7, site 104", "note": "Its own metals are GaZn.", "r²SCAN": -1.12, "HSE06": -0.96, "DD-PBE0": -1.48, "HSE06, relaxed": -1.0}, {"member": "cell 8, site 108", "note": "Its own metals are Ga2. A form of it settled lower while its hops were searched.", "r²SCAN": -1.25, "HSE06": -1.05, "DD-PBE0": -1.58, "HSE06, relaxed": -1.09}], "agreement": {"margin": 0.05, "all methods": {"on_each_member's_sign": {"agree": 8, "disagree": 0}, "on_each_pair's_order": {"agree": 23, "disagree": 4, "too_close_to_tell": 1}}, "HSE06 against r²SCAN": {"on_each_member's_sign": {"agree": 8, "disagree": 0}, "on_each_pair's_order": {"agree": 25, "disagree": 0, "too_close_to_tell": 3}, "mean_difference": 0.15, "mean_absolute_difference_as_percent_of_the_mean_size": 13.8, "mean_absolute_difference_in_changes_between_members_as_percent_of_their_mean_size": 17.1}, "DD-PBE0 against r²SCAN": {"on_each_member's_sign": {"agree": 8, "disagree": 0}, "on_each_pair's_order": {"agree": 24, "disagree": 1, "too_close_to_tell": 3}, "mean_difference": -0.388, "mean_absolute_difference_as_percent_of_the_mean_size": 35.6, "mean_absolute_difference_in_changes_between_members_as_percent_of_their_mean_size": 22.6}, "HSE06, relaxed against r²SCAN": {"on_each_member's_sign": {"agree": 8, "disagree": 0}, "on_each_pair's_order": {"agree": 25, "disagree": 0, "too_close_to_tell": 3}, "mean_difference": 0.111, "mean_absolute_difference_as_percent_of_the_mean_size": 10.2, "mean_absolute_difference_in_changes_between_members_as_percent_of_their_mean_size": 19.1}}}, {"quantity": "the barrier of the lowest hop found at charge −1 (Cl moves to another place), in eV"}]}